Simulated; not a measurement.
{"formula": "Pd5Sn", "space_group": "C2/m", "property": "relaxed structure and formation energy", "method": {"name": "r²SCAN", "program": "dft", "known_error": "On alloys and other crystals with few anions or none in our tests, it missed measured formation enthalpies by 0.05 eV per atom and volumes by 1.5% on average. Its competing phases and elements may have used any of our builds. Put on one zero, their energies agreed within 0.13 meV per atom in nine of ten, but about one magnetic run in fifty ended in another state."}, "notes": ["A learned potential took the relaxation's first steps, and DFT finished it. No distortion of lower symmetry was looked for, except any that an order of spins or orbitals brings, so the crystal may be unstable against one.", "The values with spin–orbit coupling rest on a further run, with no atom moved. All the others leave it out.", "The hull is built from a list of measured and predicted phases of these elements, in the same method. Most of those were relaxed by a learned potential and then loosely by DFT, which in a few left the potential's cell as it was.", "In our tests the cohesive energies of 22 transition metals missed by 0.4 eV per atom on average, and a compound carries its elements' errors in proportion.", "The states at the Fermi level are averaged over about 0.1 eV.", "A label such as Pd1 counts that element's sites, in the structure's order.", "The formation energy is relative to fcc Pd (ferromagnetic in r²SCAN, unlike the real metal; the moments lower that metal by about 10 meV per Pd atom) and grey Sn.", "r²SCAN puts grey tin, the reference for Sn, about 0.1 eV per atom too far below white tin, the metal (against the real difference in Mehl et al., arXiv:2010.07168). So a metal's formation energy can be about 0.1 eV too high for each Sn atom, as our fit to measured intermetallics also finds, with a wide scatter. That changes its energy above the hull only where elemental Sn is a competing phase."], "structure": {"cell": {"a": 8.672, "b": 4.039, "c": 5.582, "beta": 106.62}, "sites": [["Pd", "2a", 0, 0, 0], ["Pd", "4i", 0.3327, 0, 0.1653], ["Pd", "4i", 0.3343, 0, 0.668], ["Sn", "2c", 0, 0, 0.5]], "relaxed_in": "r²SCAN", "before_relaxation": {"source": "a calculated one from the Alexandria database", "space_group": "C2/m", "cell": {"a": 8.792, "b": 4.067, "c": 5.64, "beta": 107}, "sites": [["Pd", "2a", 0, 0, 0], ["Pd", "4i", 0.3326, 0, 0.1653], ["Pd", "4i", 0.3344, 0, 0.6684], ["Sn", "2c", 0, 0, 0.5]]}}, "values": {"formation_energy_eV_per_atom": -0.352, "energy_above_hull_meV_per_atom": 0, "cohesive_energy_eV_per_atom": 4.31, "band_gap_eV": 0.0, "states_at_fermi_level_per_eV_per_atom": 0.55, "unenhanced_sommerfeld_coefficient_mJ_per_K2_per_mol_of_atoms": 1.29, "density_g_per_cm3": 11.54, "volume_Å3_per_atom": 15.61, "magnetic_order": "none", "formation_energy_with_spin_orbit_eV_per_atom": -0.349, "band_gap_with_spin_orbit_eV": 0.0, "states_at_fermi_level_with_spin_orbit_per_eV_per_atom": 0.55, "dimensions_of_bonding": 3, "is_polar": false, "nearest_neighbours_Å": {"Pd–Pd": 2.77, "Pd–Sn": 2.78}, "neighbours": {"Pd1": "10 Pd (2 at 2.77, 4 at 2.79 and 4 at 2.84 Å) and 2 Sn at 2.79 Å [cuboctahedron]", "Pd2": "10 Pd at 2.77 to 2.83 Å and 2 Sn at 2.85 Å [cuboctahedron]", "Pd3": "9 Pd at 2.77 to 2.86 Å and 3 Sn (1 at 2.78 and 2 at 2.79 Å) [cuboctahedron]", "Sn": "12 Pd (2 at 2.78, 6 at 2.79 and 4 at 2.85 Å) [cuboctahedron]"}, "lowest_mixture_of_other_formulas": [{"formula": "Pd13Sn2", "space_group": "P-1", "share_of_atoms": 0.714, "formation_energy_eV_per_atom": -0.291, "structure_is_from": "OQMD"}, {"formula": "Pd3Sn", "space_group": "Pm-3m", "share_of_atoms": 0.286, "formation_energy_eV_per_atom": -0.5, "structure_is_from": "the Materials Project"}], "energy_above_that_mixture_meV_per_atom": -2}, "notes_on_the_results": {"notes": ["Another structure of this formula, one built by analogy with a form of Pd₅Ge, in space group Cmme, lies 1 meV per atom below the crystal, which counts as a tie, and has nearly the same volume.", "No lower state came from starting with parallel spins."]}, "run_times": {"relaxation_and_ground_state": ["The learned potential PET-MAD, first guess at the structure, which DFT may not use (6 atoms): 18 s on 4 vCPUs (AMD EPYC).", "r²SCAN single point, 5 runs (6 atoms): from 11 s (384 k-points, light settings) to 23 s (972 k-points) on 4 vCPUs (AMD EPYC), summing to 81 s.", "r²SCAN relaxation, 2 runs (6 atoms): 9 s (450 k-points, 6 steps) and 14 s (972 k-points, 5 steps) on 16 vCPUs (Intel Xeon).", "r²SCAN single point with band energies (6 atoms, 480 k-points, bands at 598 k-points): 13 s on 16 vCPUs (AMD EPYC).", "r²SCAN single point with density of states (6 atoms, 245 k-points, 1,960-point k-mesh for the density of states): 18 s on 16 vCPUs (Intel Xeon).", "r²SCAN+SOC single point with density of states (6 atoms, 245 k-points, 1,960-point k-mesh for the density of states): 26 s on 16 vCPUs (AMD EPYC).", "Together these used 28 vCPU-minutes."]}}